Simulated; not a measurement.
{"material": "amorphous SiO₂/largely crystalline HfO₂ with an oxide layer of 75% Ti and 25% Lu", "family": "dipole layers between amorphous silica and largely crystalline hafnia", "design": {"dopant": "Ti", "codopant": "Lu", "share": 25}, "added_cations_1e14_per_cm2": {"Lu": 1.81, "Ti": 5.44}, "method": "Learned potentials made this structure. NEP89 quenched the two films, and PET-MAD relaxed them, and then, with every mass set to 25 u, melted the middle of the stack at 5000 K, held it at 3200 K for 4.5 ps, cooled it to 1400 K in 9 ps and then to 100 K, and relaxed it. r²SCAN at 500 eV (PAW, Γ point, dipole correction) then relaxed it for up to 12 steps, towards 0.12 eV/Å. Atoms tagged 0 stayed where the potentials put them, and those tagged 2 moved as one body. The undoped stacks' and crystalline oxides' values were calculated beforehand in the DFT code, with the same PAW files. A threshold shift is the vacuum step of a blank, which is the same stack with a layer of HfO₂, less this stack's.", "check_against_measurements": "This method missed its check: for six elements, differences between mean shifts were 0.32 V off, where 0.25 was allowed and predicting no change gives 0.44. That supports a large change's direction, and not its size. The other quantities are unchecked. No measured shift was compared for Lu. Measured with Ti alone, in other stacks: about +0.25 V for 1 nm of its oxide (Maeng et al., Applied Physics Letters 96, 082905, 2010).", "limits": "There is no silicon channel, gate metal or fixed charge, and the layer was put at the interface by hand. The potentials have no explicit long-range electrostatics. PET-MAD's energies favour large dipoles more than r²SCAN's do, so it probably exaggerates differences between layers. The slab's free faces can set its gap. The melt's height is fixed by an assumed volume for each oxide, which the added thickness mostly repeats.", "note": "This is one small glass. Its step scatters from glass to glass by 0.6 to 1.2 V, depending on the layer, so only the mean of many is a prediction. A state's shares are as the DFT code divides it among the atoms, and another division would give other shares.", "zero_of_the_shifts": "The blank only adds HfO₂ to HfO₂, which should shift nothing, yet its vacuum step lies 0.26 ± 0.05 V from that of the stack with no layer, for an unknown cause. So the zero of these shifts is unsure by about that much, and those from the blank were mostly more negative than the measured ones. This layer's mean shift is negative from the blank and positive from the stack with no layer, so the calculation doesn't show which way it moves a threshold.", "threshold_shift_of_all_cells_V": {"mean": -0.099, "standard_error": 0.064, "cells": 126, "mean_from_the_stack_with_no_layer": 0.167}, "r2SCAN": {"vacuum_step_hafnia_less_silica_eV": -1.232, "slab_gap_eV": 3.335, "highest_filled_state_shares": {"O": 0.92, "Si": 0.02, "Hf": 0.01, "Ti": 0.02, "Lu": 0.04}, "lowest_empty_state_shares": {"O": 0.21, "Si": 0.01, "Hf": 0.01, "Ti": 0.78, "Lu": 0.0}, "threshold_shift_V": -0.387, "largest_force_left_eV_per_angstrom": 0.118, "dopants": {"Lu": {"effective_coordination_number": 5.46, "oxygen_bond_angstrom": 2.187, "share_of_its_oxygens_on_Si": 0.17, "share_of_its_oxygens_on_Hf": 0.5}, "Ti": {"effective_coordination_number": 4.09, "oxygen_bond_angstrom": 1.851, "share_of_its_oxygens_on_Si": 0.43, "share_of_its_oxygens_on_Hf": 0.33}}, "Si_O_Si_bridges": 43, "oxygens_on_one_Si": 10, "O_O_bonds": 0}, "structure_from_the_learned_potentials": {"cell_angstrom": [10.5, 10.5, 29.0], "elements": "O O O O O O Si Si O Si Si O Si Si O O O Si O O O O O Si O Si O O O O O O Si O O Si Si Si O Si O O O O Si O O O Si O O Si Si Si O Si O O O Si O Si O O O Si O O O Si O O O Hf O Hf O O Hf O O O O O Hf Hf O O O O O O Hf O Hf O O O O Hf O O O O O O Hf Hf Hf Hf O O Hf O O O Hf Hf O O O Hf O O O Hf Hf Hf O Hf O O O Hf Hf O O Hf O O O O O Hf O O Ti O O O O O Ti O O Ti O O Ti O Ti Ti Lu O O Lu O", "tags": "01001011010111000000111110000110010111011001010100001110001000111111111121122112221212221211211211112221111212112222212221212222212112111211211111111111111111111111111", "positions_angstrom": [[6.141, 8.973, 7.386], [1.548, 1.654, 12.649], [9.391, 1.949, 9.145], [10.166, 5.298, 6.339], [0.928, 7.689, 9.894], [6.963, 2.756, 8.498], [8.357, 3.211, 9.259], [4.594, 0.667, 11.856], [1.742, 6.793, 5.567], [4.321, 8.674, 10.57], [8.683, 5.002, 6.946], [8.958, 0.261, 11.247], [8.291, 4.431, 12.173], [5.633, 7.661, 15.111], [5.403, 3.307, 6.54], [3.148, 7.397, 7.744], [1.824, 9.548, 8.069], [3.17, 6.574, 6.34], [3.683, 3.306, 8.518], [4.172, 9.455, 9.135], [5.192, 9.717, 11.485], [7.818, 5.968, 11.988], [5.114, 7.263, 10.338], [2.922, 3.825, 9.859], [2.942, 8.33, 11.362], [0.199, 6.823, 6.09], [8.494, 9.266, 6.662], [4.538, 7.1, 5.611], [6.724, 8.22, 5.09], [5.513, 4.686, 11.036], [5.591, 1.945, 11.726], [7.877, 6.436, 6.724], [0.592, 8.653, 8.656], [1.563, 2.894, 10.074], [10.077, 9.801, 9.139], [9.036, 0.405, 9.638], [1.348, 7.947, 11.438], [2.4, 0.923, 13.864], [7.638, 0.006, 8.9], [7.854, 7.132, 13.135], [7.048, 10.242, 16.672], [3.407, 5.007, 6.591], [8.854, 4.558, 8.519], [0.976, 6.64, 12.315], [5.357, 8.448, 6.029], [8.542, 8.397, 12.415], [4.016, 9.436, 6.371], [6.996, 3.697, 13.004], [8.147, 7.855, 5.88], [7.968, 3.675, 6.26], [6.979, 1.038, 6.552], [7.304, 10.127, 7.373], [5.379, 3.52, 12.182], [4.856, 5.729, 9.955], [9.525, 10.352, 13.852], [4.506, 4.257, 7.507], [0.11, 7.644, 7.492], [5.345, 5.358, 8.42], [0.509, 9.231, 11.966], [3.329, 9.028, 7.819], [9.567, 7.525, 5.112], [6.842, 2.643, 6.888], [8.208, 3.585, 10.807], [9.705, 4.393, 12.928], [4.33, 6.765, 15.254], [9.502, 9.713, 12.402], [3.219, 5.409, 9.951], [2.442, 1.961, 15.094], [6.359, 7.485, 13.637], [2.295, 2.054, 11.294], [6.868, 7.334, 16.146], [3.261, 0.826, 10.882], [10.305, 3.646, 23.908], [3.347, 9.477, 18.46], [8.884, 0.67, 18.16], [10.303, 10.336, 22.382], [5.054, 9.218, 22.095], [6.8, 5.387, 20.266], [5.019, 6.834, 19.79], [5.053, 6.496, 21.896], [5.054, 3.966, 22.086], [6.801, 3.647, 23.905], [3.292, 2.63, 20.034], [8.553, 9.221, 22.09], [5.057, 1.55, 19.742], [6.803, 5.085, 22.376], [10.306, 6.452, 23.848], [10.301, 1.203, 23.859], [10.362, 2.748, 20.026], [1.552, 9.216, 22.091], [10.238, 5.432, 20.036], [3.268, 5.368, 20.271], [1.552, 7.744, 23.48], [1.576, 0.116, 18.366], [3.354, 4.123, 18.576], [8.554, 3.971, 22.094], [6.738, 0.149, 20.096], [6.815, 1.03, 14.534], [8.566, 3.324, 18.342], [6.695, 9.387, 18.523], [5.061, 1.245, 21.898], [8.553, 6.499, 21.893], [3.3, 8.892, 23.91], [6.748, 7.921, 20.091], [3.119, 7.924, 19.78], [5.082, 9.235, 15.232], [6.708, 4.226, 18.557], [1.553, 2.497, 23.484], [8.504, 6.937, 19.771], [5.053, 7.745, 23.482], [3.454, 3.284, 11.368], [5.057, 3.004, 18.296], [10.306, 5.083, 22.376], [3.304, 6.45, 23.852], [1.558, 6.493, 21.894], [10.302, 8.894, 23.907], [3.303, 10.33, 22.382], [10.192, 9.676, 18.527], [6.803, 6.453, 23.851], [6.804, 8.894, 23.908], [8.554, 1.251, 21.899], [1.53, 1.604, 19.789], [1.555, 3.964, 22.09], [8.022, 5.912, 18.144], [3.305, 3.644, 23.907], [3.304, 5.082, 22.377], [8.552, 7.749, 23.478], [5.055, 2.499, 23.481], [3.306, 1.202, 23.851], [8.617, 1.776, 19.8], [1.549, 1.244, 21.901], [0.029, 7.964, 19.656], [1.744, 5.668, 18.118], [6.804, 10.336, 22.383], [10.374, 4.244, 18.31], [10.28, 0.2, 20.294], [8.757, 6.476, 14.372], [8.554, 2.498, 23.485], [4.869, 0.313, 17.981], [1.538, 3.064, 18.221], [6.808, 1.204, 23.859], [1.709, 4.878, 14.439], [6.788, 2.693, 20.02], [1.548, 6.681, 19.836], [4.607, 3.805, 13.582], [1.889, 10.005, 14.345], [1.143, 8.917, 15.572], [0.844, 7.278, 14.954], [5.043, 8.283, 18.276], [8.495, 8.513, 18.412], [6.943, 4.467, 16.186], [5.159, 2.31, 15.751], [0.322, 5.709, 13.774], [3.962, 0.753, 13.366], [10.253, 9.628, 16.457], [6.946, 2.971, 14.878], [8.553, 2.644, 15.34], [9.849, 5.181, 16.567], [5.627, 0.364, 15.762], [3.402, 4.313, 16.501], [8.129, 5.888, 16.206], [3.712, 3.267, 15.116], [2.511, 6.232, 16.018], [2.315, 8.444, 16.913], [3.423, 0.089, 20.215], [8.764, 0.55, 15.626], [4.995, 5.506, 18.351]]}, "structure_after_r2SCAN": {"cell_angstrom": [10.5, 10.5, 29.0], "elements": "O O O O O O Si Si O Si Si O Si Si O O O Si O O O O O Si O Si O O O O O O Si O O Si Si Si O Si O O O O Si O O O Si O O Si Si Si O Si O O O Si O Si O O O Si O O O Si O O O Hf O Hf O O Hf O O O O O Hf Hf O O O O O O Hf O Hf O O O O Hf O O O O O O Hf Hf Hf Hf O O Hf O O O Hf Hf O O O Hf O O O Hf Hf Hf O Hf O O O Hf Hf O O Hf O O O O O Hf O O Ti O O O O O Ti O O Ti O O Ti O Ti Ti Lu O O Lu O", "tags": "01001011010111000000111110000110010111011001010100001110001000111111111121122112221212221211211211112221111212112222212221212222212112111211211111111111111111111111111", "positions_angstrom": [[6.141, 8.973, 7.386], [1.527, 1.743, 12.613], [9.391, 1.949, 9.145], [10.166, 5.298, 6.339], [0.96, 7.7, 9.886], [6.963, 2.756, 8.498], [8.357, 3.209, 9.256], [4.587, 0.752, 11.808], [1.742, 6.793, 5.567], [4.327, 8.716, 10.583], [8.683, 5.002, 6.946], [8.978, 0.323, 11.241], [8.277, 4.504, 12.12], [5.563, 7.802, 14.932], [5.403, 3.307, 6.54], [3.148, 7.397, 7.744], [1.824, 9.548, 8.069], [3.17, 6.574, 6.34], [3.683, 3.306, 8.518], [4.172, 9.455, 9.135], [5.187, 9.797, 11.467], [7.825, 6.042, 11.867], [5.112, 7.306, 10.328], [2.91, 3.874, 9.831], [2.954, 8.379, 11.382], [0.199, 6.823, 6.09], [8.494, 9.266, 6.662], [4.538, 7.1, 5.611], [6.724, 8.22, 5.09], [5.502, 4.748, 11.008], [5.586, 2.03, 11.681], [7.877, 6.436, 6.724], [0.592, 8.653, 8.656], [1.545, 2.959, 10.044], [10.077, 9.801, 9.139], [9.038, 0.41, 9.631], [1.362, 7.994, 11.427], [2.403, 1.05, 13.828], [7.638, 0.006, 8.9], [7.808, 7.21, 13.012], [6.951, 10.358, 16.562], [3.407, 5.007, 6.591], [8.854, 4.558, 8.519], [0.974, 6.692, 12.289], [5.357, 8.448, 6.029], [8.537, 8.477, 12.349], [4.016, 9.436, 6.371], [6.969, 3.817, 12.967], [8.147, 7.855, 5.88], [7.968, 3.675, 6.26], [6.979, 1.038, 6.552], [7.304, 10.127, 7.373], [5.365, 3.597, 12.15], [4.84, 5.779, 9.932], [9.566, 10.393, 13.839], [4.506, 4.257, 7.507], [0.11, 7.644, 7.492], [5.345, 5.358, 8.42], [0.521, 9.283, 11.936], [3.329, 9.028, 7.819], [9.567, 7.525, 5.112], [6.842, 2.643, 6.888], [8.202, 3.597, 10.796], [9.667, 4.465, 12.908], [4.241, 6.935, 15.085], [9.522, 9.769, 12.378], [3.203, 5.457, 9.905], [2.462, 2.098, 15.051], [6.298, 7.562, 13.468], [2.278, 2.122, 11.257], [6.772, 7.495, 15.99], [3.246, 0.892, 10.845], [10.158, 3.976, 23.81], [3.211, 9.745, 18.348], [8.751, 0.935, 18.038], [10.156, 10.666, 22.284], [4.907, 9.548, 21.997], [6.666, 5.688, 20.16], [4.873, 7.11, 19.684], [4.906, 6.826, 21.798], [4.907, 4.297, 21.988], [6.654, 3.977, 23.807], [3.154, 2.916, 19.954], [8.406, 9.552, 21.992], [4.924, 1.827, 19.648], [6.656, 5.415, 22.278], [10.159, 6.782, 23.75], [10.154, 1.533, 23.761], [10.239, 3.03, 19.924], [1.405, 9.547, 21.993], [10.113, 5.714, 19.946], [3.129, 5.664, 20.175], [1.406, 8.074, 23.382], [1.437, 0.357, 18.277], [3.226, 4.38, 18.498], [8.407, 4.302, 21.996], [6.616, 0.45, 20.017], [6.79, 1.19, 14.424], [8.439, 3.597, 18.27], [6.546, 9.652, 18.467], [4.914, 1.576, 21.8], [8.406, 6.829, 21.795], [3.153, 9.222, 23.812], [6.601, 8.204, 19.996], [2.964, 8.213, 19.662], [5.061, 9.39, 15.011], [6.578, 4.492, 18.472], [1.406, 2.828, 23.386], [8.364, 7.207, 19.669], [4.906, 8.076, 23.384], [3.435, 3.349, 11.343], [4.924, 3.265, 18.212], [10.158, 5.413, 22.278], [3.157, 6.78, 23.754], [1.411, 6.824, 21.796], [10.155, 9.224, 23.809], [3.156, 10.661, 22.284], [10.048, 9.936, 18.46], [6.656, 6.783, 23.753], [6.657, 9.225, 23.81], [8.407, 1.581, 21.801], [1.404, 1.87, 19.683], [1.408, 4.294, 21.992], [7.911, 6.168, 18.041], [3.158, 3.974, 23.809], [3.157, 5.412, 22.279], [8.406, 8.079, 23.38], [4.908, 2.829, 23.383], [3.159, 1.532, 23.753], [8.481, 2.054, 19.69], [1.402, 1.574, 21.803], [-0.1, 8.236, 19.568], [1.617, 5.906, 18.023], [6.657, 10.667, 22.285], [10.266, 4.494, 18.235], [10.127, 0.501, 20.197], [8.672, 6.572, 14.273], [8.407, 2.828, 23.387], [4.774, 0.548, 17.892], [1.418, 3.299, 18.114], [6.661, 1.534, 23.761], [1.609, 5.024, 14.438], [6.652, 2.983, 19.931], [1.413, 6.953, 19.737], [4.572, 3.907, 13.532], [1.902, 10.131, 14.298], [1.011, 9.087, 15.476], [0.732, 7.434, 14.88], [4.907, 8.536, 18.175], [8.352, 8.786, 18.351], [6.859, 4.643, 16.094], [5.178, 2.466, 15.717], [0.242, 5.825, 13.741], [3.96, 0.887, 13.319], [10.144, 9.782, 16.422], [6.929, 3.124, 14.84], [8.535, 2.787, 15.311], [9.753, 5.382, 16.465], [5.579, 0.5, 15.618], [3.337, 4.513, 16.421], [8.038, 6.072, 16.108], [3.728, 3.41, 15.102], [2.438, 6.435, 15.928], [2.214, 8.653, 16.803], [3.282, 0.381, 20.104], [8.684, 0.683, 15.557], [4.859, 5.772, 18.255]]}, "run_times": ["melt and quench of 2 cells with the learned potential PET-MAD, 64 runs (167 atoms): 2,076 to 5,847 s each on 4 vCPUs (AMD EPYC, Intel Xeon).", "r²SCAN relaxation, 128 runs (167 atoms): 122 to 1,165 s each on 16 vCPUs (AMD EPYC, Intel Xeon).", "HSE06 single point, 4 runs (167 atoms): 754 to 1,381 s each on 16 vCPUs (Intel Xeon)."]}